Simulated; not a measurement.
{"formula": "Sr2MnWO6", "space_group": "P2_1/c", "property": "surface energy and band edges", "of": {"face": "(0 1 0)", "termination": "O, with O at 0.36 Å beneath it as cut"}, "method": {"name": "r²SCAN+U (U = 1.7 eV on Mn and 3 eV on W) on a slab, with HSE06 for the band edges that are marked so", "program": "dft", "known_error": "Magnets with a gap are untested, and on ten faces of other crystals ionisation energies were on average 0.8 eV too low in r²SCAN and 0.4 eV off in HSE06, and up to 1.7 and 1.1 too low. No slab in those tests had a U."}, "notes": ["The slab was started in the crystal's magnetic order, and no other was tried at the face.", "The band edges are the crystal's own, and leave out the face's states in the gap.", "The moments are sizes, for each element's outermost atoms, however deep those lie. Each is within a sphere whose radius is about 0.4 of its atom's shortest bond, so a change in that bond at the face changes the value by that alone.", "The cut isn't flat, but goes round some atoms.", "The cut breaks 22.0 Sr–O (2.54 to 3.11 Å) and 8.8 Mn–O (2.16 to 2.17 Å) bonds per nm², for the two new faces together.", "With a U, the d or f electrons at a face may have several states, and no other was sought.", "The slab is bare and stoichiometric. A learned potential (PET-OMat) chose its cut and starting positions, from which r²SCAN+U relaxed it, with its middle held. A reconstruction may have been missed.", "The values leave out spin–orbit coupling.", "The remaining notes are on the crystal's structure and ground state.", "In our tests on oxides of divalent Mn or Ni, the gap in r²SCAN with a U was mostly too narrow, by up to 1.8 eV.", "r²SCAN+U can choose the wrong magnetic order, or give one to a crystal that really has none."], "caution": "Some of these results are doubtful; see the notes after them.", "values": {"surface_energy_J_per_m2": 1.05, "ionisation_energy_eV": 5.28, "electron_affinity_eV": 3.03, "ionisation_energy_hse06_eV": 5.91, "electron_affinity_hse06_eV": 2.82, "gap_at_face_eV": 1.84, "filled_surface_states_above_valence_top_eV": 0.41, "tensile_surface_stress_averaged_over_directions_N_per_m": 0.6, "outer_atoms_move_out_from_slab_middle_A": {"O": -0.2}, "moment_within_spheres_of_topmost_atoms_μB": {"Mn": 3.97}, "their_moment_within_spheres_in_the_crystal_μB": {"Mn": 4.2}}, "structure": {"cell": {"a": 5.679, "b": 5.694, "c": 9.819, "beta": 125.24}, "sites": [["Sr", "4e", 0.2543, 0.028, 0.7495], ["Mn", "2a", 0, 0, 0], ["W", "2d", 0.5, 0, 0.5], ["O", "4e", 0.2006, 0.0135, 0.2648], ["O", "4e", 0.2665, 0.7041, 0.0325], ["O", "4e", 0.3332, 0.2323, 0.0347]], "relaxed_in": "r²SCAN+U (U = 1.7 eV on Mn and 3 eV on W)", "starting_structure": "a measured one from the Crystallography Open Database", "slab": {"atoms": 120, "thickness_A": 17.1, "surface_cell": {"a": 9.82, "b": 9.83, "gamma": 109.4}}}, "ground_state": {"method": "r²SCAN+U", "program": "dft", "energy_above_hull_meV_per_atom": 0, "magnetic_order": "antiferromagnetic"}, "notes_on_the_results": {"notes": ["The surface stress isn't converged with thickness: a thinner slab gives 0.2 N/m.", "The remaining notes are on the crystal's structure and ground state.", "In rougher runs, whose k-points may differ, another magnetic order has nearly the lowest one's energy, and a gap in r²SCAN+U that is about 0.4 eV narrower."]}, "run_times": {"this_property": ["The learned potential PET-OMat, first guess at the structure, which DFT may not use (40 atoms): 10 s on 4 vCPUs (AMD EPYC).", "The learned potential PET-OMat, screening and relaxations of candidate slabs, 4 runs: from 92 s (at most 96 atoms, 1 face) to 8.7 min (at most 200 atoms, 9 faces) on 16 vCPUs, summing to 20 min.", "r²SCAN+U relaxation in a fixed cell, 7 runs (spin-polarised, cell with vacuum): from 2.1 min (80 atoms, 4 k-points, 9 steps) to 7.4 min (120 atoms, 6 k-points, 12 steps) on 16 vCPUs (AMD EPYC), summing to 29 min.", "r²SCAN+U single point, 14 runs (spin-polarised): from 24 s (40 atoms, 24 k-points) to 4.7 min (120 atoms, 9 k-points, cell with vacuum) on 16 vCPUs (AMD EPYC), summing to 30 min.", "r²SCAN+U single point with band energies, 4 runs (spin-polarised): from 15 s (40 atoms, 18 k-points, bands at 1 k-point) to 11 min (120 atoms, 8 k-points, bands at 22 k-points, cell with vacuum) on 16 vCPUs (AMD EPYC), summing to 29 min.", "HSE06 single point with band energies (40 atoms, 18 k-points, bands at 5 k-points, spin-polarised): 1.8 min on 32 vCPUs (AMD EPYC).", "HSE06 single point, 3 runs (80 atoms, spin-polarised, cell with vacuum): from 69 min (6 k-points) to 1.7 h (4 k-points) on 32 vCPUs (AMD EPYC), summing to 4.4 h.", "Together these used 170 vCPU-hours.", "These runs were for 4 cuts of its faces together."]}}